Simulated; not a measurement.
{"formula": "Rh2S3", "space_group": "Pbcn", "property": "relaxed structure and ground state", "method": {"name": "HSEsol", "program": "dft", "in_general": "The crystal is relaxed with density functional theory in a plane-wave PAW code, using HSEsol, a hybrid of PBEsol with a quarter of exact exchange at short range, with spin. DFT starts from a learned potential's guess (PET-MAD or PET-OMat) where that lies near the starting structure, and from the starting structure too where the guess goes far. A few collinear magnetic orders are tried wherever a moment survives, and the relaxation keeps the starting symmetry unless such an order lowers it. All this is at 0 K, for perfectly ordered crystals, without zero-point energy, spin–orbit coupling, a Hubbard U or long-range dispersion forces. Here r²SCAN relaxes each crystal first and searches its magnetic orders. HSEsol then relaxes it again on a coarser k-mesh, and its energy is corrected to the usual mesh by the change that r²SCAN shows between the two. In HSE06, where we tested it, that leaves an error of about 2 meV per atom in an insulator, and up to 20 in a metal. Where both functionals give a crystal no moments and a gap of over 0.15 eV, and r²SCAN shows that the coarser mesh displaces its structure, that is corrected in the same way.", "caveats": ["HSEsol keeps HSE06's screening length, which HSE06's authors chose partly by its agreement with 13 solids' measured band gaps, and this crystal may have been among them."]}, "values": {"volume_Å3_per_atom": 15.1, "density_g_per_cm3": 6.64, "formation_energy_eV_per_atom": -0.797, "band_gap_eV": 1.15, "least_direct_gap_eV": 1.15, "magnetic_order": "none"}, "structure": {"cell": {"a": 8.376, "b": 5.925, "c": 6.084}, "sites": [["Rh", "8d", 0.1062, 0.2489, 0.0328], ["S", "4c", 0, 0.5467, 0.25], ["S", "8d", 0.1509, 0.1091, 0.3921]], "relaxed_in": "HSEsol", "starting_structure": "a measured one from the Crystallography Open Database", "before_relaxation": {"space_group": "Pbcn", "cell": {"a": 8.462, "b": 5.985, "c": 6.138}, "sites": [["Rh", "8d", 0.1065, 0.2483, 0.0338], ["S", "4c", 0, 0.5475, 0.25], ["S", "8d", 0.1518, 0.1094, 0.393]]}}, "measured": ["Measured at an unlisted temperature: a = 8.462 Å, b = 5.985 Å and c = 6.138 Å (Parthé et al., Acta Crystallographica, 1967; COD 9007492). The relaxed volume is 2.9% smaller. In the measured cell, the relaxed fractional coordinates put every atom within 0.01 Å of its measured place."], "notes_on_the_results": {"notes": ["Relaxed Rh₂S₃: space group Pbcn, 20 atoms in the primitive cell, 15.10 Å³ per atom, 6.64 g/cm³", "Neighbours: Rh has 6 S at 2.28 to 2.38 Å [RhS₆ octahedron, angles 79 to 109°]. S1 has 4 Rh (2 at 2.28 and 2 at 2.38 Å). S2 has 4 Rh at 2.32 to 2.37 Å. The shortest Rh–Rh distance is 3.19 Å.", "Formation energy: −0.797 eV per atom, from fcc Rh (space group Fm-3m) and orthorhombic S₈ (space group Fddd).", "Magnetism: no moments. No lower state with moments came from a search in r²SCAN, or from a start with high spins in HSEsol.", "r²SCAN had relaxed the crystal to 15.75 Å³ per atom.", "Band gap (HSEsol): 1.15 eV, direct, at Γ. On this structure r²SCAN's gap is 0.60 eV, and direct."]}, "run_times": {"this_calculation": ["r²SCAN single point, 3 runs (20 atoms): from 7 s (36 k-points) to 43 s (36 k-points, spin-polarised) on 4 vCPUs, summing to 71 s.", "r²SCAN single point, 2 runs (20 atoms, 192 k-points): 7 to 13 s each on 16 vCPUs.", "r²SCAN relaxation (20 atoms, 72 k-points, 7 steps): 38 s on 16 vCPUs (Intel Xeon).", "HSEsol single point, 4 runs (20 atoms, 36 k-points): from 67 s to 4.0 min (spin-polarised) on 16 vCPUs, summing to 11 min.", "PBEsol+U single point (20 atoms, 8 k-points, spin-polarised): 9 s on 4 vCPUs (Intel Xeon).", "HSEsol relaxation (20 atoms, 36 k-points, 5 steps): 6.7 min on 16 vCPUs (Intel Xeon).", "r²SCAN single point with band energies (20 atoms, 72 k-points, bands at 107 k-points): 13 s on 16 vCPUs (AMD EPYC).", "r²SCAN single point with band energies (20 atoms, 72 k-points, bands at 11 k-points): 15 s on 4 vCPUs (AMD EPYC).", "HSEsol single point with band energies (20 atoms, 64 k-points, bands at 2 k-points): 3.9 min on 16 vCPUs (AMD EPYC).", "Together these used 6.2 vCPU-hours."]}}